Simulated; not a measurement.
{"formula": "RbPbNbSe4", "space_group": "P2_1/m", "property": "electric field gradients and quadrupole couplings", "method": {"name": "r²SCAN+rVV10", "program": "dft", "known_error": "In our tests on 74 crystals, 83 quadrupole couplings of various elements lay typically 10% from the measured ones, and within 25% four times in five, though small ones can be far off."}, "notes": ["The gradients are for atoms at rest. Vzz is the tensor's principal value of largest size. A coupling is the size of eQVzz/h, for the isotope's tabulated quadrupole moment Q (Stone, IAEA, INDC(NDS)-0833, 2021). A site's number counts its element's sites in the structure's order.", "Spin–orbit coupling is left out, which can move the gradients at and beside Pb. In our tests it moved some heavy elements' by next to nothing, and Bi's in Bi₂Se₃ by over half.", "We haven't compared a gradient at Pb with measurement, so the known error doesn't cover it.", "The remaining notes are on the crystal's structure and ground state.", "With spin–orbit coupling a gap in r²SCAN+rVV10 is usually too narrow, so it needn't be nearer the real one than the gap without."], "caution": "Some of these results are doubtful; see the notes after them.", "structure": {"cell": {"a": 7.12, "b": 7.227, "c": 9.163, "beta": 107.52}, "sites": [["Rb", "2e", 0.2358, 0.25, 0.4339], ["Pb", "2e", 0.2528, 0.25, 0.9386], ["Nb", "2e", 0.7071, 0.25, 0.8154], ["Se", "2e", 0.907, 0.25, 0.6454], ["Se", "2e", 0.9131, 0.25, 0.075], ["Se", "4f", 0.4868, 0.5093, 0.7748]], "relaxed_in": "r²SCAN+rVV10", "starting_structure": "a calculated one from the Alexandria database"}, "values": {"sites": {"Rb": {"Vzz_1e21_V_per_m2": -1.18, "asymmetry": 0.76, "isotope": "87Rb", "quadrupole_coupling_size_MHz": 3.81, "highest_NQR_line_MHz": 2.08}, "Pb": {"Vzz_1e21_V_per_m2": 20.9, "asymmetry": 0.39}, "Nb": {"Vzz_1e21_V_per_m2": -3.0, "asymmetry": 0.62, "Vzz_axis": "at 78° to its shortest bond (to Se)", "isotope": "93Nb", "quadrupole_coupling_size_MHz": 23.2, "highest_NQR_line_MHz": 3.74}, "Se1": {"Vzz_1e21_V_per_m2": 9.01, "asymmetry": 0.12}, "Se2": {"Vzz_1e21_V_per_m2": 7.73, "asymmetry": 0.44}, "Se3": {"Vzz_1e21_V_per_m2": -4.88, "asymmetry": 0.89}}}, "ground_state": {"method": "r²SCAN+rVV10", "program": "dft", "energy_above_hull_meV_per_atom": 41, "magnetic_order": "none"}, "notes_on_the_results": {"notes": ["By Löwdin's projections, Nb's d orbitals hold 3.94 electrons, and dxy + dx²−y² − (dxz + dyz)/2 − dz² is −0.05, with z along the axis of Vzz. These counts move charge from anions to cations, so they compare only between sites with like neighbours, and to about 0.03 electron. A positive imbalance makes Vzz more positive, but uneven p orbitals, which aren't counted, often outweigh it.", "Where the asymmetry is near 1, Vzz's sign and axis say little.", "The remaining notes are on the crystal's structure and ground state.", "Spin–orbit coupling narrows the gap in r²SCAN+rVV10 little, if at all. In our tests on such compounds of Pb, Bi or Po, that gap was typically 20 to 30% narrower than HSE06's, which may itself be too wide."]}, "run_times": {"this_property": ["r²SCAN+rVV10 single point with electric field gradients (14 atoms, 90 k-points): 20 s on 16 vCPUs (Intel Xeon).", "r²SCAN+rVV10 single point (14 atoms, 90 k-points): 28 s on 16 vCPUs (Intel Xeon).", "Together these used 13 vCPU-minutes."]}}